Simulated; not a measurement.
{"formula": "NaGa5I6", "space_group": "C2/m", "property": "relaxed structure and formation energy", "method": {"name": "r²SCAN+rVV10", "program": "our DFT code"}, "notes": ["A learned potential took the relaxation's first steps, and DFT finished it. No distortion of lower symmetry was looked for, except any that an order of spins or orbitals brings, so the crystal may be unstable against one.", "The values with spin–orbit coupling rest on a further run, with no atom moved. All the others leave it out. In our tests on six compounds, our DFT code and VASP differed by 0.01 eV per atom on average in the coupling's effect on the formation energy.", "The hull is built from a list of measured and predicted phases of these elements, in the same method. Most of those were relaxed by a learned potential and then loosely by DFT, which in a few left the potential's cell as it was.", "A label such as Ga1 counts that element's sites, in the structure's order.", "The formation energy is relative to bcc Na, α-Ga and solid I₂.", "Our list of phases has no other structure of this formula, so none was compared.", "The gap of a halide in r²SCAN+rVV10 is typically 25 to 35% too narrow, by our tests."], "structure": {"cell": {"a": 7.952, "b": 13.765, "c": 7.955, "beta": 109.47}, "sites": [["Na", "2a", 0, 0, 0], ["Ga", "2d", 0, 0.5, 0.5], ["Ga", "4g", 0, 0.332, 0], ["Ga", "4h", 0, 0.1648, 0.5], ["I", "4i", 0.245, 0, 0.7508], ["I", "8j", 0.2457, 0.164, 0.2458]], "relaxed_in": "r²SCAN+rVV10", "before_relaxation": {"source": "a calculated one from the Alexandria database", "space_group": "C2/m", "cell": {"a": 8.106, "b": 14.024, "c": 8.101, "beta": 109.42}, "sites": [["Na", "2a", 0, 0, 0], ["Ga", "2d", 0, 0.5, 0.5], ["Ga", "4g", 0, 0.3324, 0], ["Ga", "4h", 0, 0.1649, 0.5], ["I", "4i", 0.2458, 0, 0.7507], ["I", "8j", 0.2464, 0.1644, 0.2466]]}}, "values": {"formation_energy_eV_per_atom": -0.466, "energy_above_hull_meV_per_atom": 102, "cohesive_energy_eV_per_atom": 2.55, "band_gap_eV": 1.84, "gap_is_direct": true, "least_direct_gap_eV": 1.84, "density_g_per_cm3": 4.58, "volume_Å3_per_atom": 34.21, "magnetic_order": "none", "formation_energy_with_spin_orbit_eV_per_atom": -0.454, "band_gap_with_spin_orbit_eV": 1.8, "least_direct_gap_with_spin_orbit_eV": 1.8, "dimensions_of_bonding": 3, "is_polar": false, "nearest_neighbours_Å": {"Na–I": 3.19, "Ga–I": 3.21}, "neighbours": {"Na": "6 I (4 at 3.19 and 2 at 3.21 Å) [NaI₆ octahedron]", "Ga1": "6 I (4 at 3.25 and 2 at 3.28 Å) [GaI₆ octahedron]", "Ga2": "6 I (2 at 3.23, 2 at 3.25 and 2 at 3.27 Å) [GaI₆ octahedron]", "Ga3": "6 I (2 at 3.21, 2 at 3.25 and 2 at 3.32 Å) [GaI₆ octahedron]", "I1": "1 Na at 3.21 Å and 5 Ga (2 at 3.21, 2 at 3.27 and 1 at 3.28 Å)", "I2": "1 Na at 3.19 Å and 5 Ga (1 at 3.23, 3 at 3.25 and 1 at 3.32 Å)"}, "lowest_mixture_of_other_formulas": [{"formula": "NaGaI3", "space_group": "P2_1/m", "share_of_atoms": 0.417, "formation_energy_eV_per_atom": -0.915, "structure_is_by_analogy": true}, {"formula": "GaI2", "space_group": "C2/m", "share_of_atoms": 0.375, "formation_energy_eV_per_atom": -0.499, "structure_is_by_analogy": true}, {"formula": "Ga", "share_of_atoms": 0.208}], "energy_above_that_mixture_meV_per_atom": 102}, "notes_on_the_results": {"notes": ["Through its 6 I, Na shares edges with 12 Ga, and corners with 6 Ga. Through their 6 I, Ga1 and Ga3 each share edges with 2 Na and 10 Ga, and corners with 2 Na and 4 Ga (Ga–I–Ga 178 to 179°). Through its 6 I, Ga2 shares edges with 3 Na and 9 Ga, and corners with 6 Ga (Ga–I–Ga 178 to 179°).", "The GaI₂ in the mixture lies 15 meV per atom below a measured form, which is in space group R3c (COD 1537330).", "No moments survive from a start with parallel spins.", "The band gap is direct, at the zone-boundary point k = (0, 1, 0). Here k is in the reciprocal axes of the conventional cell."], "on_the_method": {"known_error": "On compounds with a large volume per atom in our tests, it missed measured formation enthalpies by 0.06 eV per atom and volumes by 1.7% on average. Its competing phases and elements may have used any of our builds. Put on one zero, their energies agreed within 0.13 meV per atom in nine of ten, but about one magnetic run in fifty ended in another state."}}, "run_times": {"relaxation_and_ground_state": ["The learned potential PET-MAD, first guess at the structure, which DFT may not use (12 atoms): 11 s on 4 vCPUs (AMD EPYC).", "Our DFT code, r²SCAN+rVV10 single point, 2 runs (12 atoms, 3×3×3 k-mesh): 9 s and 15 s (spin-polarised) on 4 vCPUs (AMD EPYC).", "Our DFT code, r²SCAN+rVV10 relaxation, 2 runs (12 atoms): 12 s (3×3×3 k-mesh, 5 steps) and 13 s (96 k-points, 2 steps) on 16 vCPUs (Intel Xeon).", "Our DFT code, r²SCAN+rVV10 single point with band energies, 2 runs (12 atoms, 3×3×3 k-mesh): 9 s (bands at 47 k-points) and 17 s (bands at 80 k-points) on 16 vCPUs (Intel Xeon).", "Our DFT code, r²SCAN+rVV10 single point with band energies (12 atoms, 3×3×3 k-mesh, bands at 15 k-points): 19 s on 4 vCPUs (Intel Xeon).", "Our DFT code, r²SCAN+rVV10+SOC single point with band energies (12 atoms, 3×3×3 k-mesh, bands at 9 k-points): 11 s on 16 vCPUs (AMD EPYC).", "Together these used 20 vCPU-minutes."]}}